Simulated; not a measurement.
{"formula": "CdSnSbP", "space_group": "I2_12_12_1", "property": "band gap under pressure", "method": {"name": "r²SCAN+rVV10, from cells of slightly less and more volume with the shape and atoms relaxed, at 0 K", "program": "dft", "known_error": "In our tests of r²SCAN on nine mostly stiff crystals without moments, the gap's dE/d ln V was on average 1.0 eV from the measured one and its dE/dP 7 meV per GPa, though a soft crystal's error per GPa can be many times that."}, "caution": "Some of these results are doubtful; see the notes after them.", "values": {"gap_slope_with_pressure_meV_per_GPa": null, "gap_slope_with_log_volume_eV": null, "least_direct_gap_slope_with_log_volume_eV": null, "hydrostatic_bulk_modulus_GPa": 53.3}, "structure": {"cell": {"a": 6.127, "b": 6.263, "c": 12.296}, "sites": [["Cd", "4c", 0, 0.25, 0.1033], ["Sn", "4c", 0, 0.25, 0.6174], ["Sb", "4a", 0.2354, 0, 0.25], ["P", "4b", 0.25, 0.516, 0]], "relaxed_in": "r²SCAN+rVV10", "starting_structure": "a calculated one from the Open Quantum Materials Database"}, "ground_state": {"method": "r²SCAN+rVV10", "program": "dft", "energy_above_hull_meV_per_atom": 44, "band_gap_eV": 0.08, "band_gap_with_spin_orbit_eV": 0.0, "magnetic_order": "none"}, "notes_on_the_results": {"notes": ["With 1% less and more volume (steps of 0.01 in ln V), and the shape and atoms relaxed, the pressure changes by +0.55 and −0.52 GPa, which is a bulk modulus of 53.3 GPa. Each 1% of volume changes a by 0.38%, b by 0.29% and c by 0.33%.", "The r²SCAN+rVV10 gap falls under 0.05 eV, which counts as none, when stretched, so no slope is given. From the squeezed cell to the stretched one, the conduction bands begin 0.116, 0.083 and 0.049 eV above the top of the valence bands.", "Spin–orbit coupling closes the gap in r²SCAN+rVV10, so these values, which leave it out, may be far off.", "The remaining notes are on the crystal's structure and ground state.", "In r²SCAN+rVV10, a gap as narrow as this crystal's is often half the real one, or less."]}, "run_times": {"this_property": ["r²SCAN+rVV10 relaxation in a fixed cell, 6 runs (8 atoms, 432 k-points): from 16 s (1 step) to 37 s (5 steps) on 16 vCPUs (AMD EPYC), summing to 2.7 min.", "r²SCAN+rVV10 single point with band energies, 3 runs (8 atoms): from 9 s (96 k-points, bands at 102 k-points) to 20 s (200 k-points, bands at 169 k-points) on 16 vCPUs (AMD EPYC), summing to 49 s.", "Together these used 57 vCPU-minutes."]}}